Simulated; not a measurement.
{"formula": "LiScHfS4", "space_group": "Imma", "property": "Bader charges", "method": {"name": "r²SCAN, with Bader's analysis of the density", "program": "our DFT code", "known_error": "In our tests on over 100 crystals, our DFT code's and VASP's mean charges of an element differed by 0.01 e in the median, and by about 0.3 e at most, in perchlorates, where our DFT code's match a calculation with all the electrons."}, "notes": ["A Bader charge is not an oxidation state: in a salt it's usually smaller, and in an alloy it also counts how the atoms share the space.", "Our own script averages the atoms' charges, and gives any maximum of the density on a bond between two like atoms of a non-metal or metalloid to those atoms.", "The values leave out spin–orbit coupling.", "The remaining notes are on the crystal's structure and ground state.", "The gap in r²SCAN is typically 20 to 30% too narrow, by our tests."], "values": {"mean_charges_e": {"Li": 0.89, "Sc": 1.89, "Hf": 2.29, "S": -1.27}, "mean_basin_volumes_Å3": {"Li": 3.7, "Sc": 10.1, "Hf": 12.2, "S": 30.6}}, "structure": {"cell": {"a": 7.458, "b": 7.504, "c": 10.598}, "sites": [["Li", "4e", 0, 0.25, 0.6198], ["Sc", "4a", 0, 0, 0], ["Hf", "4c", 0.25, 0.25, 0.25], ["S", "8h", 0, 0.0162, 0.2455], ["S", "8i", 0.2365, 0.25, 0.0112]], "relaxed_in": "r²SCAN", "starting_structure": "a calculated one from the Alexandria database"}, "ground_state": {"method": "r²SCAN", "program": "our DFT code", "energy_above_hull_meV_per_atom": 0, "magnetic_order": "none"}, "run_times": {"this_property": ["Our DFT code, r²SCAN single point with Bader charges (14 atoms, 5×5×5 k-mesh): 22 s on 4 vCPUs (Intel Xeon)."]}}